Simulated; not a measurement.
{"formula": "AlN", "space_group": "P6_3mc", "property": "a dopant's or impurity's charge states, levels and formation energy", "of": {"defect": "Nb on Al's site"}, "series": ["Guests on Al's site in AlN (P6_3mc)", "Nb on Al's site in different crystals"], "results": {"r²SCAN": {"method": {"name": "r²SCAN supercell at one k-point, searched from several starting structures in PBEsol, corrected for its size, and set against HSE06's band edges, with the energies of the states that are stable or nearly so from a larger supercell of 156 atoms", "program": "VASP 6.6.1 for the supercells and the alignment of the band edges, and our DFT code for the host's permittivities, gap in HSE06 and competing phases, with our own scripts for the search, the relaxations and the size correction", "known_error": "As it's run here, against 33 measured levels of 4d and 5d metals on a site (21 in Si or Ge), this method was 0.18 eV off on average, or 14% of the gap (35% at worst), and mostly too high, where guessing mid-gap is 26% off. Any that it didn't find in the gap (5) count as at its edge. That passed our mark. The tests of the method as it's run here weren't blind: the calculation, and our rules for which values count, were refined after results on those cases had been seen, though nothing was fitted to them. Formation energies were checked only for 8 interstitial 3d metals in Si, and were 0.43 eV (16%) from measured ones on average, and mostly too low.", "formation_energies": "They are VASP's, all lowered by 0.04 eV, which is our DFT code's difference from it on single points at a charge of +2, each with its own elements. That is because VASP's PAW files here are lighter."}, "values": {"host_band_gap_in_HSE06_eV": 5.6, "stable_charges": [2, 1, 0, -1], "transition_levels": [{"charges": "+2/+1", "above_valence_band_eV": 2.91, "below_conduction_band_eV": 2.69}, {"charges": "+1/0", "above_valence_band_eV": 3.65, "below_conduction_band_eV": 1.95}, {"charges": "0/-1", "above_valence_band_eV": 5.2, "below_conduction_band_eV": 0.4}], "formation_energy_with_fermi_level_at_valence_band_top_eV": {"+2": -3.1, "+1": -0.19, "0": 3.46, "-1": 8.66, "-2": 14.26, "-3": 20.62}, "formation_energy_with_fermi_level_in_mid_gap_eV": 2.5, "growth_for_these_energies": {"favours_the_defect": "most", "chemical_potentials_from_elements_at_0_K_eV": {"Nb": -0.49, "Al": -1.09}, "in_equilibrium_with": ["solid NbN from the Materials Project"]}, "unpaired_electrons": {"+2": 0, "+1": 1, "0": 2, "-1": 3}}, "bader_charges": {"method": "Bader's partition of r²SCAN's density in our DFT code, on VASP's structures and spins, in units of e. They are usually much smaller than formal charges.", "by_the_cell's_charge": {"+2": {"guest": 2.43, "atom_that_it_replaces": 2.5, "nearest_neighbours": [{"element": "N", "count": 4, "mean_charge": -2.11, "in_the_perfect_crystal": -2.5}]}, "+1": {"guest": 2.1, "atom_that_it_replaces": 2.5, "nearest_neighbours": [{"element": "N", "count": 4, "mean_charge": -2.22, "in_the_perfect_crystal": -2.5}]}, "0": {"guest": 1.73, "atom_that_it_replaces": 2.5, "nearest_neighbours": [{"element": "N", "count": 4, "mean_charge": -2.31, "in_the_perfect_crystal": -2.5}]}, "−1": {"guest": 1.33, "atom_that_it_replaces": 2.5, "nearest_neighbours": [{"element": "N", "count": 4, "mean_charge": -2.38, "in_the_perfect_crystal": -2.5}]}}}, "second_code": {"method": "Our DFT code repeated the stable states in r²SCAN as single points on VASP's structures and spins, with its own PAW files and its own energies of the elements. It then searched each for a lower electronic state, with the spin free and the atoms held. The structures, the band edges, any change in a larger supercell and any hydrogen-like estimate are taken from the first calculation, so those aren't checked.", "levels_above_valence_band": {"(+2/+1)": {"VASP_eV": 2.91, "dft_eV": 2.92, "difference_as_percent_of_the_gap": 0.2}, "(+1/0)": {"VASP_eV": 3.65, "dft_eV": 3.64, "difference_as_percent_of_the_gap": -0.1}, "(0/−1)": {"VASP_eV": 5.2, "dft_eV": 5.19, "difference_as_percent_of_the_gap": -0.1}}, "formation_energy_from_the_elements_in_mid_gap": {"VASP_eV": 3.14, "dft_eV": 3.1, "difference_as_percent": -1.1}, "search_by_charge": {"+2": "It found no state more than 0.05 eV lower.", "+1": "It found no state more than 0.05 eV lower.", "0": "It found no state more than 0.05 eV lower.", "−1": "It found no state more than 0.05 eV lower."}}, "g0w0": {"method": "Our DFT code ran G₀W₀ from r²SCAN, without spin–orbit coupling, on the host's own cell, with a k-mesh of 5×5×3, and on the defect's closed shells, with the supercell's 64 sites and one k-point. A closed shell's quasiparticle gives the level with the atoms held, and our own code corrects that for the cell's size, taking its charge as a point. VASP's energy of the relaxation that follows is added where an electron leaves, and subtracted where one arrives. A level that takes several electrons at once is the mean of its steps. These levels weren't converged in the cell's size or checked against measurements, and a d or f level can depend strongly on the functional from which G₀W₀ starts.", "host's_gap_eV": 6.4, "levels": {"(+2/+1)": {"r²SCAN's_level_as_percent_of_HSE06's_gap": 52, "G₀W₀'s_level_above_its_valence_band_eV": 3.11, "as_percent_of_its_gap": 49, "steps": [{"from_charge": 2, "to_charge": 1, "G₀W₀'s_level_with_the_atoms_held_eV": 3.84, "r²SCAN's_relaxation_energy_eV": 0.79, "change_in_a_larger_supercell_eV": 0.06}]}}}}, "HSE06": {"method": {"name": "HSE06 supercell at one k-point, with the atoms relaxed from where r²SCAN left them after a search in PBEsol, and corrected for its size, with r²SCAN's changes of energy in a larger supercell of 156 atoms", "program": "Our DFT code, after the semilocal runs in VASP 6.6.1, with our own scripts for the search, the relaxations and the size correction", "known_error": "As it's run here, against 33 measured levels of 4d and 5d metals on a site (21 in Si or Ge), this method was 0.12 eV off on average, or 10% of the gap (32% at worst), and mostly too high, where guessing mid-gap is 26% off. Any that it didn't find in the gap (6) count as at its edge. That passed our mark. The tests of the method as it's run here weren't blind: the calculation, and our rules for which values count, were refined after results on those cases had been seen, though nothing was fitted to them."}, "values": {"host_band_gap_eV": 5.6, "stable_charges": [2, 1, 0, -1, -2], "transition_levels": [{"charges": "+2/+1", "above_valence_band_eV": 2.75, "below_conduction_band_eV": 2.84}, {"charges": "+1/0", "above_valence_band_eV": 3.53, "below_conduction_band_eV": 2.07}, {"charges": "0/-1", "above_valence_band_eV": 5.14, "below_conduction_band_eV": 0.46}, {"charges": "-1/-2", "above_valence_band_eV": 5.55, "below_conduction_band_eV": 0.05}]}}, "DD-RSH-CAM": {"method": {"name": "DD-RSH-CAM supercell at one k-point, with the atoms relaxed from where r²SCAN left them after a search in PBEsol, and corrected for its size, with r²SCAN's changes of energy in a larger supercell of 156 atoms", "program": "Our DFT code, after the semilocal runs in VASP 6.6.1, with our own scripts for the search, the relaxations and the size correction", "known_error": "As it's run here, against 31 measured levels of 4d and 5d metals on a site (21 in Si or Ge), this method was 0.17 eV off on average, or 13% of the gap (32% at worst), and mostly too high, where guessing mid-gap is 25% off. Any that it didn't find in the gap (6) count as at its edge. That passed our mark. It gave no value for 2 more. The tests of the method as it's run here weren't blind: the calculation, and our rules for which values count, were refined after results on those cases had been seen, though nothing was fitted to them."}, "values": {"host_band_gap_eV": 6.4, "stable_charges": [2, 1, 0, -1, -2], "transition_levels": [{"charges": "+2/+1", "above_valence_band_eV": 3.27, "below_conduction_band_eV": 3.13}, {"charges": "+1/0", "above_valence_band_eV": 4.05, "below_conduction_band_eV": 2.34}, {"charges": "0/-1", "above_valence_band_eV": 5.74, "below_conduction_band_eV": 0.65}, {"charges": "-1/-2", "above_valence_band_eV": 6.21, "below_conduction_band_eV": 0.18}], "capture_of_a_carrier": {"charge_before": 1, "captures": "hole", "zero_phonon_line_eV": 3.27, "relaxation_energy_eV": 0.84, "mean_phonon_energy_meV": 89, "huang_rhys_factor": 9.4, "classical_barrier_to_nonradiative_capture_eV": 1.77, "emission_peak_if_radiative_eV": 2.43, "emission_width_at_300_K_eV": 0.66}}}}, "formation_energy_from_the_elements_in_mid_gap": {"about": "The guest comes from its element at 0 K, and any atom that it replaces returns to its own, so no compound limits their chemical potentials. The Fermi level is in the middle of HSE06's gap, and each method has its own lowest charge there. The elements have r²SCAN's structures and magnetic orders in each method, but for weak moments and moves worth under 0.05 eV, and any change that r²SCAN found in a larger supercell is added in each. Unless it's noted otherwise, the r²SCAN and rev-vdW-DF2 values are VASP's, shifted by our DFT code's difference from it on single points in r²SCAN. The HSE06 value comes from the same code and supercells as its levels, with no dispersion forces. The rev-vdW-DF2 value comes from single points in VASP on r²SCAN's structures and spins, at each charge within 0.5 eV of the lowest in r²SCAN. HSE06's and rev-vdW-DF2's formation energies haven't been checked against measurements. The charge in mid-gap is +2 in r²SCAN, +1 in HSE06, +2 in rev-vdW-DF2. HSE06's value rests on elemental Nb, and a hybrid is poorly suited to a metal with partly filled d bands.", "r²SCAN": {"program": "VASP, shifted towards our DFT code", "charge": 2, "energy_eV": 3.1}, "HSE06": {"program": "our DFT code", "charge": 1, "energy_eV": 3.1, "by_charge_with_fermi_level_at_valence_band_top_eV": {"+2": -2.45, "+1": 0.3, "0": 3.83, "−1": 8.97, "−2": 14.52}}, "rev-vdW-DF2": {"program": "VASP, shifted towards our DFT code", "charge": 2, "energy_eV": 3.29}, "agreement": {"on_the_sign": "they agree", "spread_eV": 0.19, "spread_as_percent_of_the_mean_size": 6}}, "explaining_quantities": {"about": "These are for the first supercell, and the charges that came out stable, except those whose energy is only an estimate. Each functional relaxes from the last one's structure, and stops once it's predicted to gain under 8 meV more (16 in r²SCAN, after its first step), so distances may be a few hundredths of an Å off its own minimum, or still the last one's. One k-point can split bonds that should be equal, by as much as 6% for a soft centre in a narrow gap, and so a splitting of that size doesn't show a real distortion. A guest's move off its site may be false too. Orbitals are Kohn–Sham ones at the supercell's one k-point, which misses the band edges, and count from that functional's own valence-band top with no correction for the cell's charge, so they aren't transition levels. The nearest atoms needn't all be bonded.", "host_band_edges_on_r²SCAN's_structure_with_the_mean_potentials_aligned": {"r²SCAN": {"valence_band_top_eV": 0.0, "conduction_band_bottom_eV": 4.91}, "HSE06": {"valence_band_top_eV": -0.65, "conduction_band_bottom_eV": 4.95}}, "host_static_permittivity_in_r²SCAN_principal_values": [7.8, 7.8, 9.2], "r²SCAN": {"moments_and_shares": "within VASP's atomic spheres", "nearest_atoms_of_the_replaced_atom_Å": {"N": [1.89, 1.89, 1.89, 1.9]}, "by_charge": {"+2": {"no_atom_moved_in_this_functional": true, "nearest_atoms_Å": {"N": [1.93, 1.94, 1.94, 1.95]}, "guest_off_its_site_Å": 0.06, "largest_move_of_a_host_atom_Å": 0.08, "the_cell's_moment_μB": 0, "highest_filled_orbital": {"eV": -0.31, "percent_on_the_guest": 0}, "lowest_empty_orbital": {"eV": 3.15, "percent_on_the_guest": 78}}, "+1": {"nearest_atoms_Å": {"N": [1.97, 2.01, 2.03, 2.09]}, "guest_off_its_site_Å": 0.16, "largest_move_of_a_host_atom_Å": 0.17, "the_cell's_moment_μB": 1, "moment_on_the_guest_μB": 0.71, "highest_filled_orbital": {"eV": 2.68, "percent_on_the_guest": 78}, "lowest_empty_orbital": {"eV": 3.34, "percent_on_the_guest": 80}}, "0": {"nearest_atoms_Å": {"N": [2.07, 2.07, 2.07, 2.23]}, "guest_off_its_site_Å": 0.27, "largest_move_of_a_host_atom_Å": 0.25, "the_cell's_moment_μB": 2, "moment_on_the_guest_μB": 1.35, "highest_filled_orbital": {"eV": 3.0, "percent_on_the_guest": 80}, "lowest_empty_orbital": {"eV": 4.7, "percent_on_the_guest": 68}}, "-1": {"nearest_atoms_Å": {"N": [2.09, 2.13, 2.2, 2.22]}, "guest_off_its_site_Å": 0.24, "largest_move_of_a_host_atom_Å": 0.36, "the_cell's_moment_μB": 3, "moment_on_the_guest_μB": 1.64, "highest_filled_orbital": {"eV": 3.69, "percent_on_the_guest": 56}, "lowest_empty_orbital": {"eV": 4.73, "percent_on_the_guest": 71}}}}, "HSE06": {"moments_and_shares": "Hirshfeld's and Voronoi's, in our DFT code", "nearest_atoms_of_the_replaced_atom_Å": {"N": [1.89, 1.89, 1.89, 1.9]}, "by_charge": {"+2": {"nearest_atoms_Å": {"N": [1.92, 1.92, 1.92, 1.94]}, "guest_off_its_site_Å": 0.05, "largest_move_of_a_host_atom_Å": 0.08, "the_cell's_moment_μB": 0, "highest_filled_orbital": {"eV": -0.32, "percent_on_the_guest": 0}, "lowest_empty_orbital": {"eV": 4.2, "percent_on_the_guest": 56}}, "+1": {"nearest_atoms_Å": {"N": [1.95, 1.99, 2.01, 2.08]}, "guest_off_its_site_Å": 0.16, "largest_move_of_a_host_atom_Å": 0.15, "the_cell's_moment_μB": 1, "moment_on_the_guest_μB": 0.71, "highest_filled_orbital": {"eV": 2.66, "percent_on_the_guest": 59}, "lowest_empty_orbital": {"eV": 4.45, "percent_on_the_guest": 57}}, "0": {"nearest_atoms_Å": {"N": [2.05, 2.05, 2.05, 2.22]}, "guest_off_its_site_Å": 0.27, "largest_move_of_a_host_atom_Å": 0.23, "the_cell's_moment_μB": 2, "moment_on_the_guest_μB": 1.39, "highest_filled_orbital": {"eV": 3.06, "percent_on_the_guest": 60}, "lowest_empty_orbital": {"eV": 5.62, "percent_on_the_guest": 39}}, "-1": {"nearest_atoms_Å": {"N": [2.08, 2.11, 2.17, 2.19]}, "guest_off_its_site_Å": 0.22, "largest_move_of_a_host_atom_Å": 0.32, "the_cell's_moment_μB": 3, "moment_on_the_guest_μB": 1.81, "highest_filled_orbital": {"eV": 4.13, "percent_on_the_guest": 37}, "lowest_empty_orbital": {"eV": 5.69, "percent_on_the_guest": 41}}, "-2": {"nearest_atoms_Å": {"N": [2.11, 2.18, 2.23, 2.23]}, "guest_off_its_site_Å": 0.22, "largest_move_of_a_host_atom_Å": 0.42, "the_cell's_moment_μB": 4, "moment_on_the_guest_μB": 2.19, "highest_filled_orbital": {"eV": 4.12, "percent_on_the_guest": 39}, "lowest_empty_orbital": {"eV": 6.05, "percent_on_the_guest": 37}}}}, "DD-RSH-CAM": {"moments_and_shares": "Hirshfeld's and Voronoi's, in our DFT code", "nearest_atoms_of_the_replaced_atom_Å": {"N": [1.89, 1.89, 1.89, 1.9]}, "by_charge": {"+2": {"nearest_atoms_Å": {"N": [1.92, 1.93, 1.93, 1.94]}, "guest_off_its_site_Å": 0.05, "largest_move_of_a_host_atom_Å": 0.08, "the_cell's_moment_μB": 0, "highest_filled_orbital": {"eV": -0.34, "percent_on_the_guest": 0}, "lowest_empty_orbital": {"eV": 5.26, "percent_on_the_guest": 55}}, "+1": {"nearest_atoms_Å": {"N": [1.95, 1.99, 2.01, 2.07]}, "guest_off_its_site_Å": 0.16, "largest_move_of_a_host_atom_Å": 0.15, "the_cell's_moment_μB": 1, "moment_on_the_guest_μB": 0.73, "highest_filled_orbital": {"eV": 2.55, "percent_on_the_guest": 59}, "lowest_empty_orbital": {"eV": 5.54, "percent_on_the_guest": 56}}, "0": {"nearest_atoms_Å": {"N": [2.05, 2.05, 2.05, 2.21]}, "guest_off_its_site_Å": 0.25, "largest_move_of_a_host_atom_Å": 0.23, "the_cell's_moment_μB": 2, "moment_on_the_guest_μB": 1.44, "highest_filled_orbital": {"eV": 3.0, "percent_on_the_guest": 62}, "lowest_empty_orbital": {"eV": 6.67, "percent_on_the_guest": 38}}, "-1": {"nearest_atoms_Å": {"N": [2.09, 2.11, 2.19, 2.19]}, "guest_off_its_site_Å": 0.2, "largest_move_of_a_host_atom_Å": 0.32, "the_cell's_moment_μB": 3, "moment_on_the_guest_μB": 1.86, "highest_filled_orbital": {"eV": 4.2, "percent_on_the_guest": 37}, "lowest_empty_orbital": {"eV": 6.7, "percent_on_the_guest": 40}}, "-2": {"nearest_atoms_Å": {"N": [2.11, 2.19, 2.23, 2.24]}, "guest_off_its_site_Å": 0.22, "largest_move_of_a_host_atom_Å": 0.42, "the_cell's_moment_μB": 4, "moment_on_the_guest_μB": 2.25, "highest_filled_orbital": {"eV": 4.32, "percent_on_the_guest": 39}, "lowest_empty_orbital": {"eV": 7.15, "percent_on_the_guest": 35}}}}}, "structure": {"host": {"relaxed_in": "r²SCAN", "relaxed_by": "our DFT code", "cell": {"a": 3.107, "c": 4.979}, "sites": [["Al", "2b", "1/3", "2/3", 0], ["N", "2b", "1/3", "2/3", 0.3816]], "starting_structure": "a measured one from the Crystallography Open Database"}, "defect_in_r²SCAN": {"supercell_vectors_Å": [[7.768, 2.691, -4.979], [-1.554, 8.072, -4.979], [7.768, 2.691, 4.979]], "the_16_nearest_atoms_from_the_guest_by_charge_Å": {"+2": [["N", -1.61, -0.93, -0.55], ["N", 0.0, 1.86, -0.55], ["N", 1.61, -0.93, -0.55], ["N", 0.0, 0.0, 1.95], ["N", 0.0, 0.0, -2.96], ["Al", 1.59, -0.91, -2.5], ["Al", -1.59, -0.91, -2.5], ["Al", 0.0, 1.83, -2.5], ["Al", -1.57, -2.76, 0.07], ["Al", -3.17, 0.02, 0.08], ["Al", -1.6, 2.74, 0.08], ["Al", 1.6, 2.74, 0.07], ["Al", -1.6, -0.92, 2.59], ["Al", 1.57, -2.76, 0.07], ["Al", 3.18, 0.02, 0.07], ["Al", 1.6, -0.92, 2.59]], "+1": [["N", -1.64, -0.97, -0.46], ["N", 0.08, 1.95, -0.48], ["N", 1.74, -0.94, -0.48], ["N", 0.03, 0.01, 2.09], ["N", 0.05, 0.01, -2.83], ["Al", -1.56, -0.91, -2.39], ["Al", 0.05, 1.86, -2.39], ["Al", 1.65, -0.91, -2.38], ["Al", -3.14, 0.02, 0.17], ["Al", -1.53, 2.75, 0.17], ["Al", -1.53, -2.75, 0.17], ["Al", 1.64, -2.72, 0.16], ["Al", -1.53, -0.9, 2.68], ["Al", 1.65, 2.76, 0.17], ["Al", 3.22, 0.02, 0.17], ["Al", 0.04, 1.82, 2.66]], "0": [["N", -0.01, 2.03, -0.37], ["N", -1.76, -1.01, -0.37], ["N", 1.76, -1.02, -0.37], ["N", 0.0, 0.0, 2.23], ["N", 0.0, 0.0, -2.7], ["Al", -0.01, 1.86, -2.25], ["Al", -1.62, -0.93, -2.25], ["Al", 1.61, -0.93, -2.25], ["Al", 1.57, 2.75, 0.29], ["Al", -1.59, -2.74, 0.29], ["Al", 3.17, -0.01, 0.29], ["Al", 1.59, -2.74, 0.29], ["Al", -1.58, 2.75, 0.29], ["Al", -3.18, -0.01, 0.29], ["Al", 1.55, -0.89, 2.77], ["Al", -0.01, 1.79, 2.77]], "-1": [["N", 1.83, -0.87, -0.53], ["N", -1.88, -0.84, -0.5], ["N", -0.06, 2.15, -0.45], ["N", -0.04, 0.16, 2.21], ["N", -0.03, 0.13, -2.81], ["Al", 1.47, -2.54, 0.2], ["Al", -1.54, -2.52, 0.19], ["Al", 1.59, -0.79, -2.36], ["Al", -1.66, -0.78, -2.33], ["Al", -0.05, 1.98, -2.3], ["Al", 1.51, -0.76, 2.68], ["Al", 3.16, 0.14, 0.19], ["Al", -1.58, -0.75, 2.67], ["Al", -3.23, 0.15, 0.19], ["Al", 1.51, 2.87, 0.19], ["Al", -1.61, 2.87, 0.18]]}}}, "notes": {"on all the methods": ["Charges from +2 to −4 were calculated, in a supercell of 64 atoms whose images lie 9.6 Å apart. There, at one mean-value k-point, away from Γ, VASP relaxed 69 defect structures with PBEsol, and then, with r²SCAN, the best at each charge that the defect held. A relaxation stops, often at its first step in the second functional, once it is predicted to gain under 4 meV more in the first or 8 meV in the second (16 after its first step), and that gain is counted. One that runs out of steps may have up to 50 meV left. The size correction (after Kumagai and Oba) uses a static permittivity of 7.8 to 9.2 by axis. Of the structures in PBEsol, 28 began from random distortions, at charges of +2, +1, 0, −1 and −2. Where PBEsol left other forms near the best there, the lowest few were relaxed in r²SCAN too. Last, five in PBEsol began from the best structure of a nearby charge. That stage found no clearly lower state that is counted. Since the first supercell's size can decide between close structures, one more of them, at a charge of −1, was relaxed in r²SCAN in a larger one too. No clearly lower state came of that.", "Only the nearest neighbours are listed, so longer bonds may be left out.", "Every value leaves out spin–orbit coupling, which in r²SCAN hardly changes the host's gap.", "The host was relaxed with its symmetry kept. On a coarser k-mesh that both codes took, VASP's gap with the supercell's PAW files differs from our DFT code's in HSE06 by −0.013 eV (−0.2%), and in DD-RSH-CAM by −0.056 eV (−0.9%). The conduction-band bottom is set by our DFT code's gap, so depths below it from VASP's cells would change by as much against VASP's own.", "DD-RSH-CAM's share of exact exchange comes from the electronic permittivity in r²SCAN, and wasn't made self-consistent. Fitted to the screening in the random-phase approximation on r²SCAN's bands, its inverse range is 1.43 Å⁻¹.", "The search can still miss a lower structure. In 91 settled defects of a random sample, twelve further random starting structures at each charge that they held lowered the least energy at some Fermi level by over 0.1 eV in 11, in r²SCAN's first supercell. The median of those falls was 0.4 eV (17% of the gap), and the largest 1.9 eV. Counting unstable charges too, 27 of 424 states fell by over 0.1 eV. This record's values include no such further random structures.", "To scale any error here, 0.1 eV is 1.8% of this crystal's gap in HSE06. The tests and other runs of ours that the methods' notes cite mostly used earlier builds of the programs."], "on r²SCAN": ["Aligned by the mean electrostatic potential, HSE06's valence-band top lies 0.65 eV below r²SCAN's, and its conduction-band bottom 0.04 eV above r²SCAN's, whose gap is 4.91 eV with the supercell's settings. Unless it is said below, a deep level stays put while those edges move, so its depth changes by that edge's shift.", "With r²SCAN, VASP also relaxed the states that are stable or nearly so in a larger supercell, of 156 atoms whose images lie 12.3 Å apart, and corrected them likewise. That changed their energies by −0.08 eV at +2, −0.03 eV at +1, −0.01 eV at 0, +0.01 eV at −1 and −0.01 eV at −2. The results include those changes, while the structures and the relaxation that follows a capture are the first cell's. Any other charge takes the change of the nearest one that was repeated. Counting from the valence-band top, the first cell alone gave (+2/+1) at 2.85 eV; (+1/0) at 3.62 eV; (0/−1) at 5.19 eV.", "At a charge of +2, it has 4 N at 1.94 Å, where Al had 4 N at 1.89 Å. At a charge of +1, with one unpaired electron and 89% of the atoms' spin on one Nb, it has 4 N at 1.97 to 2.09 Å, where Al had 4 N at 1.89 Å. At a charge of 0, with two unpaired electrons and 91% of the atoms' spin on one Nb, it has 4 N at 2.07 to 2.23 Å, where Al had 4 N at 1.89 Å, and lies 0.3 Å off the site. At a charge of −1, with three unpaired electrons and 83% of the atoms' spin on one Nb, it has 4 N at 2.09 to 2.22 Å, where Al had 4 N at 1.89 Å.", "Of that relaxation, 0.20 eV is the correction for the cell's size, mostly for the ions' polarisation beyond it. The motion and its forces are only those within the cell. By the forces that set off that motion, the phonons' mean energy is 86 meV, and so the Huang–Rhys factor is 9.0. That makes the band 0.61 eV wide at half its height in the cold, and 0.63 eV at 300 K. The two states' parabolas cross 1.5 eV up, which is the classical barrier to capture without light. Any error in HSE06's gap passes into these energies. Stiff modes rule the phonons' mean energy, so the Huang–Rhys factor is a lower bound. This isn't the light of a transition within Nb's own d or f shells, which wasn't calculated. In our tests of an earlier version of this method in GaN, emission peaks were 0.15 to 0.9 eV too low, or 4 to 26% of its gap.", "Where Nb has a partly filled d or f shell, its levels are less sure, since r²SCAN misplaces such a shell.", "With the Fermi level at the valence-band top, the formation energy is 27.02 eV at a charge of −4. By these runs that charge is never stable, and in a larger cell the defect may not keep it.", "N₂ is taken as no richer than at 1000 K and 1 bar, and all else is at 0 K. With the Fermi level less than 1.55 eV above the valence-band top its energy is below zero, so it would form until it had pushed the Fermi level back.", "The size correction reaches 1.6 eV in the first supercell, so the energy at a charge of −3 is less sure. HSE06 often makes so wide a gap too narrow, by a few tenths of an eV or, in the widest, by over 2 eV, so levels may lie further from one edge or both than is given, and one just inside the true gap may be missed. The edges' error also passes into the formation energies of charged states, and of those with a shallow or localised carrier.", "The chemical potentials rest on energies at 0 K in r²SCAN, by our DFT code, of the elements, the host and any competing phases, each relaxed within its symmetry and searched for lower magnetic states in small cells. Those phases were picked from lists of known and predicted crystals by earlier calculations and learned potentials' estimates, so one may have been missed. Unmeasured cells that seem to be only the host with a little of the guest weren't counted.", "The formation energy depends only on the difference between the two chemical potentials, and other pairs may give the same."], "on HSE06": ["Our DFT code then relaxed the perfect cell and nine of the defect's structures in HSE06, on the same lattice. The perfect cell's atoms hardly moved. The valence-band top and the gap of 5.60 eV are HSE06's by our DFT code for the crystal's own cell, whose atoms were relaxed likewise, but on a k-mesh and with its symmetry kept. That hardly changed the gap.", "At each structure's end our DFT code searched for a lower electronic state, with the net spin free. The atoms were held in that search, so it can miss a state that is lower only once they have moved. For the states that count it found none more than 0.03 eV lower.", "With r²SCAN, VASP also relaxed the states that are stable or nearly so in a larger supercell, of 156 atoms whose images lie 12.3 Å apart, and corrected them likewise. That changed their energies by −0.08 eV at +2, −0.03 eV at +1, −0.01 eV at 0, +0.01 eV at −1 and −0.01 eV at −2. HSE06 wasn't run in that cell, and its energies at those charges are given the same changes. Any other charge takes the change of the nearest one that was repeated.", "At a charge of +2, it has 4 N at 1.93 Å, where Al had 4 N at 1.89 Å. At a charge of +1, with one unpaired electron and 71% of the atoms' spin on one Nb, it has 4 N at 1.95 to 2.08 Å, where Al had 4 N at 1.89 Å. At a charge of 0, with two unpaired electrons and 70% of the atoms' spin on one Nb, it has 4 N at 2.05 to 2.22 Å, where Al had 4 N at 1.89 Å, and lies 0.3 Å off the site. At a charge of −1, with three unpaired electrons and 60% of the atoms' spin on one Nb, it has 4 N at 2.08 to 2.19 Å, where Al had 4 N at 1.89 Å. At a charge of −2, with four unpaired electrons and 55% of the atoms' spin on one Nb, it has 4 N at 2.11 to 2.23 Å, where Al had 4 N at 1.89 Å.", "The defect's own relaxation in HSE06 gained 0.00 eV at +2, 0.02 eV at +1, 0.02 eV at 0, 0.02 eV at −1, 0.01 eV at −2, 0.01 eV at −3 and 0.02 eV at −4.", "Of that relaxation, 0.27 eV is the correction for the cell's size, mostly for the ions' polarisation beyond it. The motion and its forces are only those within the cell. By the forces that set off that motion, the phonons' mean energy is 98 meV, and so the Huang–Rhys factor is 8.8. That makes the band 0.68 eV wide at half its height in the cold, and 0.70 eV at 300 K. The two states' parabolas cross 1.1 eV up, which is the classical barrier to capture without light. Any error in HSE06's gap passes into these energies. Stiff modes rule the phonons' mean energy, so the Huang–Rhys factor is a lower bound. This isn't the light of a transition within Nb's own d or f shells, which wasn't calculated. This hybrid's light, as it's calculated here, wasn't checked against measurement.", "Where Nb has a partly filled d or f shell, its levels are less sure, since its starting structures and spins come from semilocal functionals, and a hybrid too can misplace such a shell. That near the conduction-band bottom, and at so high a charge, (−1/−2) may not lie in the gap at all, given the error of the correction for the cell's size.", "HSE06 often makes so wide a gap too narrow, by a few tenths of an eV or, in the widest, by over 2 eV, so levels may lie further from one edge or both than is given, and one just inside the true gap may be missed."], "on DD-RSH-CAM": ["Our DFT code then relaxed the perfect cell and 13 of the defect's structures in DD-RSH-CAM, on the same lattice. The perfect cell's atoms hardly moved. The valence-band top and the gap of 6.40 eV are DD-RSH-CAM's by our DFT code for the crystal's own cell, whose atoms were relaxed likewise, but on a k-mesh and with its symmetry kept. That hardly changed the gap. DD-RSH-CAM's share of exact exchange falls from 100% at short range to 24% at long range, which is the inverse of the crystal's electronic permittivity, and is half way between at 0.3 Å.", "At each structure's end our DFT code searched for a lower electronic state, with the net spin free. The atoms were held in that search, so it can miss a state that is lower only once they have moved. For the states that count it found none more than 0.03 eV lower.", "With r²SCAN, VASP also relaxed the states that are stable or nearly so in a larger supercell, of 156 atoms whose images lie 12.3 Å apart, and corrected them likewise. That changed their energies by −0.08 eV at +2, −0.03 eV at +1, −0.01 eV at 0, +0.01 eV at −1 and −0.01 eV at −2. DD-RSH-CAM wasn't run in that cell, and its energies at those charges are given the same changes. Any other charge takes the change of the nearest one that was repeated.", "As the Fermi level rises through the gap, the defect's charge goes from +2 to +1, then 0, then −1, then −2. (+2/+1) lies 3.27 eV above the valence-band top and 3.13 eV below the conduction-band bottom. (+1/0) lies 4.05 eV above the valence-band top and 2.34 eV below the conduction-band bottom. (0/−1) lies 5.74 eV above the valence-band top and 0.65 eV below the conduction-band bottom. (−1/−2) lies 6.21 eV above the valence-band top and 0.18 eV below the conduction-band bottom.", "That puts (+2/+1) 2.69 eV, (+1/0) 1.95 eV and (0/−1) 0.40 eV below HSE06's conduction-band bottom.", "At a charge of +2, it has 4 N at 1.93 Å, where Al had 4 N at 1.89 Å. At a charge of +1, with one unpaired electron and 73% of the atoms' spin on one Nb, it has 4 N at 1.95 to 2.07 Å, where Al had 4 N at 1.89 Å. At a charge of 0, with two unpaired electrons and 72% of the atoms' spin on one Nb, it has 4 N at 2.05 to 2.21 Å, where Al had 4 N at 1.89 Å. At a charge of −1, with three unpaired electrons and 62% of the atoms' spin on one Nb, it has 4 N at 2.09 to 2.19 Å, where Al had 4 N at 1.89 Å. At a charge of −2, with four unpaired electrons and 56% of the atoms' spin on one Nb, it has 4 N at 2.11 to 2.24 Å, where Al had 4 N at 1.89 Å.", "The defect's own relaxation in DD-RSH-CAM gained 0.01 eV at +2, 0.02 eV at +1, 0.02 eV at 0, 0.03 eV at −1, 0.01 eV at −2, 0.02 eV at −3 and 0.04 eV at −4.", "At a charge of +1 the defect can capture a hole from the valence-band top, which frees 3.27 eV. The atoms then move, by 1.4 amu^½ Å in mass-weighted distance, and give 0.84 eV to phonons, so the emission peaks at 2.43 eV. Of that relaxation, 0.23 eV is the correction for the cell's size, mostly for the ions' polarisation beyond it. The motion and its forces are only those within the cell. By the forces that set off that motion, the phonons' mean energy is 89 meV, and so the Huang–Rhys factor is 9.4. That makes the band 0.64 eV wide at half its height in the cold, and 0.66 eV at 300 K. The two states' parabolas cross 1.8 eV up, which is the classical barrier to capture without light. Any error in DD-RSH-CAM's gap passes into these energies. Stiff modes rule the phonons' mean energy, so the Huang–Rhys factor is a lower bound. This isn't the light of a transition within Nb's own d or f shells, which wasn't calculated. This hybrid's light, as it's calculated here, wasn't checked against measurement.", "Where Nb has a partly filled d or f shell, its levels are less sure, since its starting structures and spins come from semilocal functionals, and a hybrid too can misplace such a shell. That near the conduction-band bottom, and at so high a charge, (−1/−2) may not lie in the gap at all, given the error of the correction for the cell's size."]}, "run_times": ["HSE06 single point, with a search for lower states, in our DFT code, 2 runs (64 atoms): 76 to 754 s each on 8 vCPUs (AMD EPYC).", "HSE06 relaxation, with a search for lower states, in our DFT code (64 atoms): 37 s on 8 vCPUs (AMD EPYC).", "HSE06 band edges of the host in our DFT code, 2 runs (4 atoms): 5 to 7 s each on 16 vCPUs (AMD EPYC, Intel Xeon).", "HSE06 relaxation of the host's own cell in our DFT code (4 atoms): 16 s on 8 vCPUs (Intel Xeon).", "HSE06 relaxation, with a search for lower states, in our DFT code, 9 runs (64 atoms): 11 to 42 s each on one H200.", "DD-RSH-CAM single point, with a search for lower states, in our DFT code, 2 runs (64 atoms): 117 to 127 s each on 8 vCPUs (AMD EPYC, Intel Xeon).", "DD-RSH-CAM relaxation, with a search for lower states, in our DFT code (64 atoms): 60 s on 8 vCPUs (AMD EPYC).", "DD-RSH-CAM band edges of the host in our DFT code (4 atoms): 6 s on 16 vCPUs (AMD EPYC).", "DD-RSH-CAM relaxation of the host's own cell in our DFT code (4 atoms): 20 s on 8 vCPUs (Intel Xeon).", "DD-RSH-CAM relaxation, with a search for lower states, in our DFT code, 13 runs (64 atoms): 23 to 53 s each on one H200.", "HSE06 single point of a reference in our DFT code, 2 runs (1 atoms): 12 to 21 s each on 8 vCPUs (AMD EPYC).", "r²SCAN single point, with a search for lower states, in our DFT code, 5 runs (64 atoms): 32 to 124 s each on 8 vCPUs (AMD EPYC, Intel Xeon).", "r²SCAN single point of a reference in our DFT code, 2 runs (1 atoms): 3 to 9 s each on 8 vCPUs (AMD EPYC, Intel Xeon).", "G₀W₀ of the host in our DFT code (4 atoms): 4 s on 16 vCPUs (AMD EPYC).", "G₀W₀ of a doped supercell in our DFT code (64 atoms): 20 s on 16 vCPUs (AMD EPYC)."]}